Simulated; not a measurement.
{"formula": "LaMn2Ni3", "space_group": "P6/mmm", "property": "optical response and colour of a metal", "method": {"name": "r²SCAN", "program": "dft", "known_error": "In our tests on 21 metals, its reflectance near 633 nm missed the measured one by 4 percentage points in the median, but by 19 to 28 in copper, TiN and AuAl₂, and in an earlier test by 38 in VN."}, "notes": ["The spectrum is that of independent particles, without local fields or spin–orbit coupling. The free electrons' damping isn't calculated, but taken as 0.1 eV. The transitions between bands are smeared by 0.1 eV, and their lifetimes, which would smooth peaks and dips, are left out.", "A reflectance is a flat surface's at normal incidence, and the colour is that of its mirror reflection in daylight. They and ε are means over polarisations. The film is free-standing and has that mean ε, and the sunlight is AM1.5G. The sphere is far smaller than the wavelength, and a value for a range is a mean over photon energy.", "These are the figures of the magnetic order that is given, and can change much with that order. The plasma energy and colour can be far off if the moments are false. r²SCAN misplaces the f levels of La, so the transitions from or to them are unreliable.", "The lowest plasmon is taken as the first energy at which ε₁ rises through zero with an ε₂ under 2, or under 5 if that zero is sharp. The strongest peak of energy loss can lie far higher. Over 8 eV ε₁ often grazes zero, so the plasmon can be many eV wide, and another zero could have counted. Its energy hasn't been tested against measurement.", "The remaining notes are on the crystal's structure and ground state.", "r²SCAN can give a metal moments that are too large, or that the real one lacks, and can choose the wrong order.", "r²SCAN's large moments on Mn made several metals' volumes over 5% too large in our tests."], "values": {"unscreened_plasma_energy_of_free_electrons_eV": 4.17, "least_unscreened_plasma_energy_over_polarisations_eV": 3.7, "polarisation_of_plasmon_and_onset": "along c", "lowest_plasmon_eV": 9.81, "interband_onset_eV": null, "reflectance_percent": {"450 nm": 51, "550 nm": 54, "633 nm": 58, "650 nm": 58}, "permittivity_at_633_nm": {"ε1": -3.0, "ε2": 21}, "interband_ε2": {"0.5 eV": 42, "0.75 eV": 41, "1 eV": 35, "1.25 eV": 30, "1.5 eV": 27, "2 eV": 21, "3 eV": 16, "5 eV": 6.9}, "plasmonic_quality_−ε1/ε2_at_633_nm": 0.14, "colour_CIELAB": {"L*": 79, "a*": 2, "b*": 3, "C*": 4}, "sunlight_absorbed_by_an_opaque_piece_percent": 41, "daylight_through_a_10_nm_film_percent": 24, "width_of_hyperbolic_range_eV": 0.0, "absorption_of_a_small_sphere_in_water_um2_per_um3": {"400 to 700 nm": 15, "700 to 1350 nm": 4.8}, "mean_interband_ε2_from_800_to_2500_nm": 34}, "structure": {"cell": {"a": 5.26, "c": 3.914}, "sites": [["La", "1a", 0, 0, 0], ["Mn", "2c", "1/3", "2/3", 0], ["Ni", "3g", 0.5, 0, 0.5]], "relaxed_in": "r²SCAN", "starting_structure": "a calculated one from the Materials Project"}, "ground_state": {"method": "r²SCAN", "program": "dft", "energy_above_hull_meV_per_atom": 39, "magnetic_order": "ferromagnetic"}, "notes_on_the_results": {"notes": ["The free electrons' plasma energy is 4.17 eV (3.7 across c and 5.0 along c). The plasmon is given for light polarised along c, where the crystal conducts best. With the transitions between bands, the lowest plasmon lies at 9.81 eV, where that polarisation's ε₁ rises through zero and ε₂, with the free electrons' part, is 1.7.", "For light polarised along c, the ε₂ of the transitions between bands is already over 1 at 0.3 eV, the lowest energy that is looked at, so no onset is given. A clear window, in which it stays under 1 just above the plasmon, is looked for only where the plasmon lies under 5 eV.", "At 633 nm, depending on the polarisation, it reflects 56% across c and 62% along c, a contrast of 6 points.", "The absorption of a small sphere of it in water has no strong, clear peak between 0.5 and 5 eV, but rises to 77 μm² per μm³ by 5 eV. The sphere's plasmon needs ε₁ near −3.5 and a small ε₂.", "From 1.09 eV to 1.88 eV, ε₁ is negative for one polarisation and positive for another, and that is the widest of several such stretches. But to count as hyperbolic it has to be larger in size than ε₂ in both, and no such range is 0.05 eV wide. Within that stretch it comes nearest at 1.48 eV, where ε is 3.7 + 26i across c and −4.8 + 29i along c."]}, "run_times": {"this_property": ["r²SCAN single point with independent-particle optics (6 atoms, 1,300 k-points, 119 bands, k·p interpolation between the k-points, spin-polarised): 2.3 min on 4 vCPUs (AMD EPYC)."]}}